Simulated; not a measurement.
{"formula": "Ba3Pd9Sn2", "space_group": "Immm", "property": "Bader charges", "method": {"name": "r²SCAN, with Bader's analysis of the density", "program": "our DFT code", "known_error": "In our tests on over 100 crystals, our DFT code's and VASP's mean charges of an element differed by 0.01 e in the median, and by about 0.3 e at most, in perchlorates, where our DFT code's match a calculation with all the electrons."}, "notes": ["Sites are numbered by element in the order of the structure's list, and are given only where an element's atoms differ by 0.05 e or more.", "A Bader charge is not an oxidation state: in a salt it's usually smaller, and in an alloy it also counts how the atoms share the space.", "Our own script averages the atoms' charges, and gives any maximum of the density on a bond between two like atoms of a non-metal or metalloid to those atoms.", "Electrons between the atoms, as in an electride, count as an atom's unless the density has a maximum there.", "The values leave out spin–orbit coupling."], "values": {"mean_charges_e": {"Ba": 1.29, "Pd": -0.51, "Sn": 0.38}, "charges_of_unlike_sites_e": {"Pd1": -0.43, "Pd2": -0.51, "Pd3": -0.54}, "mean_basin_volumes_Å3": {"Ba": 27.3, "Pd": 22.0, "Sn": 22.0}}, "structure": {"cell": {"a": 4.455, "b": 10.621, "c": 13.687}, "sites": [["Ba", "2a", 0, 0, 0], ["Ba", "4i", 0, 0, 0.2934], ["Pd", "2d", 0.5, 0, 0.5], ["Pd", "8l", 0, 0.2738, 0.1047], ["Pd", "8l", 0, 0.296, 0.3021], ["Sn", "4h", 0, 0.2024, 0.5]], "relaxed_in": "r²SCAN", "starting_structure": "a calculated one from the Alexandria database"}, "ground_state": {"method": "r²SCAN", "program": "our DFT code", "energy_above_hull_meV_per_atom": 86, "magnetic_order": "none"}, "run_times": {"this_property": ["Our DFT code, r²SCAN single point with Bader charges (14 atoms, 288 k-points): 41 s on 16 vCPUs (Intel Xeon)."]}}